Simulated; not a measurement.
{"formula": "TiPd3Pt6", "space_group": "P2_1/m", "property": "orbital make-up of the electronic states", "method": {"name": "r²SCAN, with Löwdin's projections of the states", "program": "our DFT code", "known_error": "In our tests on 61 crystals, our DFT code and VASP agreed within 0.05 eV on a centre and 1 point on a share nine times in ten, but another choice of orbitals often changes a share by 10 to 60% of itself, and typically moves a centre by 0.1 eV, or by 0.3 for an early metal's d and 0.7 for a metal's p."}, "notes": ["Our DFT code projects the states on free atoms' orbitals, made orthogonal by Löwdin's method, and our own script averages over energy, so counts and shares are approximate.", "A shell's centre is the mean energy of the middle 80% of its filled states, over all its element's atoms, and its marks are the means around their 10% and 90% points. Its count includes its share of the bonds, so a formally empty shell has one too.", "Energies are from the Fermi level, and states are counted down to −12 eV, or −17 for Ti 3d. A shell may have gaps between its marks, so its centre is a mean and needn't be a level. Weight in a distant band can pull a mark far out, and the centre too.", "Densities of states are of both spins, and are converged to about 5%, except beside narrow peaks and in dips. Those at the Fermi level are averaged over about 0.1 eV, so beside a steep edge they take in its tail.", "The rest of the states lies in shells that aren't named, such as most elements' outer s, or in no orbital, as between the atoms. Most metals' empty p shells aren't projected on, so their neighbours' counts and shares take in part of that weight.", "These states are calculated without spin–orbit coupling, which would split Pt 5d."], "structure": {"cell": {"a": 8.772, "b": 3.902, "c": 8.849, "beta": 90.45}, "sites": [["Ti", "2e", 0.0609, 0.25, 0.3819], ["Pd", "2e", 0.2501, 0.25, 0.9915], ["Pd", "2e", 0.4502, 0.25, 0.5999], ["Pd", "2e", 0.651, 0.25, 0.2063], ["Pt", "2e", 0.1363, 0.25, 0.6861], ["Pt", "2e", 0.3471, 0.25, 0.3004], ["Pt", "2e", 0.5521, 0.25, 0.9026], ["Pt", "2e", 0.7638, 0.25, 0.5024], ["Pt", "2e", 0.8494, 0.25, 0.7981], ["Pt", "2e", 0.9514, 0.25, 0.1043]], "relaxed_in": "r²SCAN", "starting_structure": "a calculated one from the Alexandria database"}, "values": {"filled_shells": {"Ti 3d": {"electrons_per_atom": 2.7, "centre_eV": -3.12, "lower_mark_eV": -6.0, "upper_mark_eV": -0.7}, "Pd 4d": {"electrons_per_atom": 9.3, "centre_eV": -2.62, "lower_mark_eV": -5.1, "upper_mark_eV": -0.6}, "Pt 5d": {"electrons_per_atom": 8.9, "centre_eV": -3.47, "lower_mark_eV": -5.8, "upper_mark_eV": -0.9}}, "states_at_the_fermi_level_per_eV_per_atom": 1.03, "mean_states_per_eV_per_atom_in_ranges_from_the_fermi_level": {"−1.5 to 0 eV": 1.25, "−0.3 to 0 eV": 1.21, "0 to 0.3 eV": 0.76, "0 to 1.5 eV": 0.61}, "shares_at_the_fermi_level_percent": {"Pt 5d": 56, "Pd 4d": 34, "Ti 3d": 3, "the rest": 8}, "states_at_the_fermi_level_per_eV_per_atom_of_its_element": {"Ti 3d": 0.32, "Pd 4d": 1.15, "Pt 5d": 0.96}}, "ground_state": {"method": "r²SCAN", "program": "our DFT code", "energy_above_hull_meV_per_atom": 25, "magnetic_order": "none"}, "notes_on_the_results": {"notes": ["Within 1.5 eV of the Fermi level the density of states, per eV and atom and averaged over about 0.1 eV, is highest (1.37) at the lower end of that range. Within 1.5 eV of the Fermi level it is lowest (0.47) at +0.80 eV."]}, "run_times": {"this_property": ["Our DFT code, r²SCAN single point with density of states (20 atoms, 144 k-points, 1,088-point k-mesh for the density of states): 3.2 min on 16 vCPUs (Intel Xeon)."]}}